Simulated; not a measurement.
{"series": "Responses to fields and strains: Zn0.67Mg0.33O with 1 X on cation sites and 1 cation vacancy, in a cell of 48 formula units, stress-free", "what_changes": "the element X", "about": "These values are gathered from the members' own records, and the series may have further members that aren't given here. A pair of members is compared in the methods that have both. The methods disagree on it if two put it in opposite orders, each by more than any stated margin, and it's otherwise too close to tell if one is within that margin. Signs are counted likewise. A percentage is null where the mean size is within the margin. Agreement between methods doesn't show that they're right.", "quantities": [{"quantity": "the wurtzite phase's static permittivity along c", "methods_and_checks": ["DFT, for one domain at 0 K, from structures that the learned potential PET-MAD proposed. Each functional has its own relaxations. Against measurements, the static permittivity of stress-free cells in r²SCAN+rVV10 had errors of +12 to +18% (2 values) in ZnO and its alloys."], "members": [{"member": "Si", "r²SCAN+rVV10": 8.59, "r²SCAN": 8.67, "PBEsol": 9.4, "LDA": 8.88, "HSE06": 8.41}, {"member": "Ge", "r²SCAN+rVV10": 8.54, "r²SCAN": 8.61, "PBEsol": 9.31, "LDA": 8.79}, {"member": "Sn", "note": "Its own record lists a doubt. The wurtzite phase's ions don't respond linearly to strains of ±0.5% in r²SCAN+rVV10, so its linear values may hold only for much smaller ones.", "r²SCAN+rVV10": 9.96, "r²SCAN": 9.21, "PBEsol": 10.14, "LDA": 11.18, "HSE06": 8.65}, {"member": "Ti", "r²SCAN+rVV10": 8.76, "r²SCAN": 8.82, "PBEsol": 9.52, "LDA": 9.03, "HSE06": 8.54}, {"member": "Zr", "r²SCAN+rVV10": 9.9, "r²SCAN": 9.67, "PBEsol": 10.48, "LDA": 10.03, "HSE06": 9.2}, {"member": "Hf", "r²SCAN+rVV10": 9.83, "r²SCAN": 9.62, "PBEsol": 10.44, "LDA": 9.98, "HSE06": 9.16}, {"member": "Ce", "r²SCAN+rVV10": 9.06, "r²SCAN": 9.09, "PBEsol": 9.77, "LDA": 9.31, "HSE06": 8.73}], "agreement": {"margin": 0.05, "all methods": {"on_each_member's_sign": {"agree": 7, "disagree": 0}, "on_each_pair's_order": {"agree": 16, "disagree": 3, "too_close_to_tell": 2}}, "r²SCAN against r²SCAN+rVV10": {"on_each_member's_sign": {"agree": 7, "disagree": 0}, "on_each_pair's_order": {"agree": 17, "disagree": 2, "too_close_to_tell": 2}, "mean_difference": -0.136, "mean_absolute_difference_as_percent_of_the_mean_size": 2.2, "mean_absolute_difference_in_changes_between_members_as_percent_of_their_mean_size": 42.3}, "PBEsol against r²SCAN+rVV10": {"on_each_member's_sign": {"agree": 7, "disagree": 0}, "on_each_pair's_order": {"agree": 17, "disagree": 2, "too_close_to_tell": 2}, "mean_difference": 0.631, "mean_absolute_difference_as_percent_of_the_mean_size": 6.8, "mean_absolute_difference_in_changes_between_members_as_percent_of_their_mean_size": 30.4}, "LDA against r²SCAN+rVV10": {"on_each_member's_sign": {"agree": 7, "disagree": 0}, "on_each_pair's_order": {"agree": 19, "disagree": 0, "too_close_to_tell": 2}, "mean_difference": 0.366, "mean_absolute_difference_as_percent_of_the_mean_size": 4.0, "mean_absolute_difference_in_changes_between_members_as_percent_of_their_mean_size": 44.9}, "HSE06 against r²SCAN+rVV10": {"on_each_member's_sign": {"agree": 6, "disagree": 0}, "on_each_pair's_order": {"agree": 11, "disagree": 3, "too_close_to_tell": 1}, "mean_difference": -0.568, "mean_absolute_difference_as_percent_of_the_mean_size": 6.1, "mean_absolute_difference_in_changes_between_members_as_percent_of_their_mean_size": 67.3}}}, {"quantity": "the wurtzite phase's e33, in C/m²", "methods_and_checks": ["DFT, for one domain at 0 K, from structures that the learned potential PET-MAD proposed. Each functional has its own relaxations. Against measurements, the constants e of stress-free cells in r²SCAN+rVV10 had errors of +9 to +43% (3 values) in ZnO and its alloys."], "members": [{"member": "Si", "r²SCAN+rVV10": 1.48, "r²SCAN": 1.42, "PBEsol": 1.41, "LDA": 1.47, "HSE06": 1.35}, {"member": "Ge", "r²SCAN+rVV10": 1.41, "r²SCAN": 1.32, "PBEsol": 1.33, "LDA": 1.42}, {"member": "Sn", "note": "Its own record lists a doubt. The wurtzite phase's ions don't respond linearly to strains of ±0.5% in r²SCAN+rVV10, so its linear values may hold only for much smaller ones.", "r²SCAN+rVV10": 2.4, "r²SCAN": 1.91, "PBEsol": 1.98, "LDA": 2.82, "HSE06": 1.69}, {"member": "Ti", "r²SCAN+rVV10": 1.49, "r²SCAN": 1.4, "PBEsol": 1.4, "LDA": 1.51, "HSE06": 1.27}, {"member": "Zr", "r²SCAN+rVV10": 1.95, "r²SCAN": 1.74, "PBEsol": 1.74, "LDA": 1.86, "HSE06": 1.6}, {"member": "Hf", "r²SCAN+rVV10": 1.93, "r²SCAN": 1.74, "PBEsol": 1.73, "LDA": 1.85, "HSE06": 1.6}, {"member": "Ce", "r²SCAN+rVV10": 1.56, "r²SCAN": 1.47, "PBEsol": 1.45, "LDA": 1.57, "HSE06": 1.35}], "agreement": {"margin": 0.015, "all methods": {"on_each_member's_sign": {"agree": 7, "disagree": 0}, "on_each_pair's_order": {"agree": 18, "disagree": 1, "too_close_to_tell": 2}}, "r²SCAN against r²SCAN+rVV10": {"on_each_member's_sign": {"agree": 7, "disagree": 0}, "on_each_pair's_order": {"agree": 19, "disagree": 0, "too_close_to_tell": 2}, "mean_difference": -0.174, "mean_absolute_difference_as_percent_of_the_mean_size": 10.0, "mean_absolute_difference_in_changes_between_members_as_percent_of_their_mean_size": 37.5}, "PBEsol against r²SCAN+rVV10": {"on_each_member's_sign": {"agree": 7, "disagree": 0}, "on_each_pair's_order": {"agree": 19, "disagree": 0, "too_close_to_tell": 2}, "mean_difference": -0.169, "mean_absolute_difference_as_percent_of_the_mean_size": 9.7, "mean_absolute_difference_in_changes_between_members_as_percent_of_their_mean_size": 32.6}, "LDA against r²SCAN+rVV10": {"on_each_member's_sign": {"agree": 7, "disagree": 0}, "on_each_pair's_order": {"agree": 19, "disagree": 0, "too_close_to_tell": 2}, "mean_difference": 0.04, "mean_absolute_difference_as_percent_of_the_mean_size": 5.2, "mean_absolute_difference_in_changes_between_members_as_percent_of_their_mean_size": 40.2}, "HSE06 against r²SCAN+rVV10": {"on_each_member's_sign": {"agree": 6, "disagree": 0}, "on_each_pair's_order": {"agree": 12, "disagree": 0, "too_close_to_tell": 3}, "mean_difference": -0.325, "mean_absolute_difference_as_percent_of_the_mean_size": 18.0, "mean_absolute_difference_in_changes_between_members_as_percent_of_their_mean_size": 54.0}}}, {"quantity": "the wurtzite phase's d33 with its plane clamped, in pm/V", "methods_and_checks": ["DFT, for one domain at 0 K, from structures that the learned potential PET-MAD proposed. Each functional has its own relaxations. Against measurements, the constants d of stress-free cells in r²SCAN+rVV10 had errors of +71 to +122% (2 values) in ZnO and its alloys."], "members": [{"member": "Si", "r²SCAN+rVV10": 8.18, "r²SCAN": 7.83, "PBEsol": 8.08, "LDA": 7.76, "HSE06": 7.43}, {"member": "Ge", "r²SCAN+rVV10": 8.21, "r²SCAN": 7.68, "PBEsol": 8.0, "LDA": 7.87}, {"member": "Sn", "note": "Its own record lists a doubt. The wurtzite phase's softest strain has a modulus of 36 GPa in r²SCAN+rVV10, 40 GPa in r²SCAN, 37 GPa in PBEsol, 25 GPa in LDA and 44 GPa in HSE06, so the constants d that involve it are uncertain. The wurtzite phase's ions don't respond linearly to strains of ±0.5% in r²SCAN+rVV10, so its linear values may hold only for much smaller ones.", "r²SCAN+rVV10": 21.85, "r²SCAN": 13.8, "PBEsol": 15.4, "LDA": 29.28, "HSE06": 11.2}, {"member": "Ti", "r²SCAN+rVV10": 8.96, "r²SCAN": 8.32, "PBEsol": 8.64, "LDA": 8.66, "HSE06": 7.5}, {"member": "Zr", "r²SCAN+rVV10": 14.55, "r²SCAN": 11.91, "PBEsol": 12.36, "LDA": 12.69, "HSE06": 10.33}, {"member": "Hf", "r²SCAN+rVV10": 14.4, "r²SCAN": 11.9, "PBEsol": 12.35, "LDA": 12.62, "HSE06": 10.35}, {"member": "Ce", "r²SCAN+rVV10": 8.44, "r²SCAN": 7.87, "PBEsol": 8.06, "LDA": 8.14, "HSE06": 7.12}], "agreement": {"margin": 0.05, "all methods": {"on_each_member's_sign": {"agree": 7, "disagree": 0}, "on_each_pair's_order": {"agree": 18, "disagree": 2, "too_close_to_tell": 1}}, "r²SCAN against r²SCAN+rVV10": {"on_each_member's_sign": {"agree": 7, "disagree": 0}, "on_each_pair's_order": {"agree": 18, "disagree": 0, "too_close_to_tell": 3}, "mean_difference": -2.18, "mean_absolute_difference_as_percent_of_the_mean_size": 18.1, "mean_absolute_difference_in_changes_between_members_as_percent_of_their_mean_size": 49.0}, "PBEsol against r²SCAN+rVV10": {"on_each_member's_sign": {"agree": 7, "disagree": 0}, "on_each_pair's_order": {"agree": 18, "disagree": 0, "too_close_to_tell": 3}, "mean_difference": -1.67, "mean_absolute_difference_as_percent_of_the_mean_size": 13.8, "mean_absolute_difference_in_changes_between_members_as_percent_of_their_mean_size": 41.5}, "LDA against r²SCAN+rVV10": {"on_each_member's_sign": {"agree": 7, "disagree": 0}, "on_each_pair's_order": {"agree": 20, "disagree": 0, "too_close_to_tell": 1}, "mean_difference": 0.347, "mean_absolute_difference_as_percent_of_the_mean_size": 14.7, "mean_absolute_difference_in_changes_between_members_as_percent_of_their_mean_size": 51.9}, "HSE06 against r²SCAN+rVV10": {"on_each_member's_sign": {"agree": 6, "disagree": 0}, "on_each_pair's_order": {"agree": 13, "disagree": 1, "too_close_to_tell": 1}, "mean_difference": -3.74, "mean_absolute_difference_as_percent_of_the_mean_size": 29.4, "mean_absolute_difference_in_changes_between_members_as_percent_of_their_mean_size": 66.0}}}, {"quantity": "the wurtzite phase's thickness coupling kt², in %", "methods_and_checks": ["DFT, for one domain at 0 K, from structures that the learned potential PET-MAD proposed. Each functional has its own relaxations. This quantity wasn't checked against measurements in ZnO."], "members": [{"member": "Si", "r²SCAN+rVV10": 13.7, "r²SCAN": 12.6, "PBEsol": 12.0, "LDA": 12.6, "HSE06": 11.9}, {"member": "Ge", "r²SCAN+rVV10": 13.2, "r²SCAN": 11.7, "PBEsol": 11.4, "LDA": 12.5}, {"member": "Sn", "note": "Its own record lists a doubt. The wurtzite phase's ions don't respond linearly to strains of ±0.5% in r²SCAN+rVV10, so its linear values may hold only for much smaller ones.", "r²SCAN+rVV10": 37.3, "r²SCAN": 24.4, "PBEsol": 25.4, "LDA": 45.5, "HSE06": 19.8}, {"member": "Ti", "r²SCAN+rVV10": 14.7, "r²SCAN": 13.0, "PBEsol": 12.6, "LDA": 14.1, "HSE06": 11.2}, {"member": "Zr", "r²SCAN+rVV10": 24.4, "r²SCAN": 19.5, "PBEsol": 18.8, "LDA": 21.0, "HSE06": 16.9}, {"member": "Hf", "r²SCAN+rVV10": 24.2, "r²SCAN": 19.6, "PBEsol": 18.8, "LDA": 20.9, "HSE06": 16.9}, {"member": "Ce", "r²SCAN+rVV10": 14.1, "r²SCAN": 12.5, "PBEsol": 11.9, "LDA": 13.4, "HSE06": 11.1}], "agreement": {"margin": 0.15, "all methods": {"on_each_member's_sign": {"agree": 7, "disagree": 0}, "on_each_pair's_order": {"agree": 16, "disagree": 2, "too_close_to_tell": 3}}, "r²SCAN against r²SCAN+rVV10": {"on_each_member's_sign": {"agree": 7, "disagree": 0}, "on_each_pair's_order": {"agree": 19, "disagree": 0, "too_close_to_tell": 2}, "mean_difference": -4.04, "mean_absolute_difference_as_percent_of_the_mean_size": 20.0, "mean_absolute_difference_in_changes_between_members_as_percent_of_their_mean_size": 43.5}, "PBEsol against r²SCAN+rVV10": {"on_each_member's_sign": {"agree": 7, "disagree": 0}, "on_each_pair's_order": {"agree": 19, "disagree": 0, "too_close_to_tell": 2}, "mean_difference": -4.39, "mean_absolute_difference_as_percent_of_the_mean_size": 21.7, "mean_absolute_difference_in_changes_between_members_as_percent_of_their_mean_size": 40.0}, "LDA against r²SCAN+rVV10": {"on_each_member's_sign": {"agree": 7, "disagree": 0}, "on_each_pair's_order": {"agree": 19, "disagree": 0, "too_close_to_tell": 2}, "mean_difference": -0.229, "mean_absolute_difference_as_percent_of_the_mean_size": 12.7, "mean_absolute_difference_in_changes_between_members_as_percent_of_their_mean_size": 39.1}, "HSE06 against r²SCAN+rVV10": {"on_each_member's_sign": {"agree": 6, "disagree": 0}, "on_each_pair's_order": {"agree": 11, "disagree": 2, "too_close_to_tell": 2}, "mean_difference": -6.77, "mean_absolute_difference_as_percent_of_the_mean_size": 31.6, "mean_absolute_difference_in_changes_between_members_as_percent_of_their_mean_size": 60.5}}}, {"quantity": "the wurtzite phase's C33, in GPa", "methods_and_checks": ["DFT, for one domain at 0 K, from structures that the learned potential PET-MAD proposed. Each functional has its own relaxations. Against measurements, the stiffness of stress-free cells in r²SCAN+rVV10 had errors of −19 to +14% (5 values) in ZnO and its alloys."], "members": [{"member": "Si", "r²SCAN+rVV10": 181.0, "r²SCAN": 181.0, "PBEsol": 174.0, "LDA": 189.0, "HSE06": 182.0}, {"member": "Ge", "r²SCAN+rVV10": 171.0, "r²SCAN": 172.0, "PBEsol": 166.0, "LDA": 180.0}, {"member": "Sn", "note": "Its own record lists a doubt. The wurtzite phase's ions don't respond linearly to strains of ±0.5% in r²SCAN+rVV10, so its linear values may hold only for much smaller ones.", "r²SCAN+rVV10": 110.0, "r²SCAN": 138.0, "PBEsol": 129.0, "LDA": 96.0, "HSE06": 151.0}, {"member": "Ti", "r²SCAN+rVV10": 167.0, "r²SCAN": 168.0, "PBEsol": 162.0, "LDA": 175.0, "HSE06": 169.0}, {"member": "Zr", "r²SCAN+rVV10": 134.0, "r²SCAN": 146.0, "PBEsol": 141.0, "LDA": 147.0, "HSE06": 155.0}, {"member": "Hf", "r²SCAN+rVV10": 134.0, "r²SCAN": 146.0, "PBEsol": 140.0, "LDA": 147.0, "HSE06": 154.0}, {"member": "Ce", "r²SCAN+rVV10": 185.0, "r²SCAN": 187.0, "PBEsol": 180.0, "LDA": 193.0, "HSE06": 190.0}], "agreement": {"margin": 1.5, "all methods": {"on_each_member's_sign": {"agree": 7, "disagree": 0}, "on_each_pair's_order": {"agree": 20, "disagree": 0, "too_close_to_tell": 1}}, "r²SCAN against r²SCAN+rVV10": {"on_each_member's_sign": {"agree": 7, "disagree": 0}, "on_each_pair's_order": {"agree": 20, "disagree": 0, "too_close_to_tell": 1}, "mean_difference": 8.0, "mean_absolute_difference_as_percent_of_the_mean_size": 5.2, "mean_absolute_difference_in_changes_between_members_as_percent_of_their_mean_size": 32.9}, "PBEsol against r²SCAN+rVV10": {"on_each_member's_sign": {"agree": 7, "disagree": 0}, "on_each_pair's_order": {"agree": 20, "disagree": 0, "too_close_to_tell": 1}, "mean_difference": 1.43, "mean_absolute_difference_as_percent_of_the_mean_size": 5.0, "mean_absolute_difference_in_changes_between_members_as_percent_of_their_mean_size": 31.7}, "LDA against r²SCAN+rVV10": {"on_each_member's_sign": {"agree": 7, "disagree": 0}, "on_each_pair's_order": {"agree": 20, "disagree": 0, "too_close_to_tell": 1}, "mean_difference": 6.43, "mean_absolute_difference_as_percent_of_the_mean_size": 6.7, "mean_absolute_difference_in_changes_between_members_as_percent_of_their_mean_size": 25.8}, "HSE06 against r²SCAN+rVV10": {"on_each_member's_sign": {"agree": 6, "disagree": 0}, "on_each_pair's_order": {"agree": 14, "disagree": 0, "too_close_to_tell": 1}, "mean_difference": 15.0, "mean_absolute_difference_as_percent_of_the_mean_size": 9.9, "mean_absolute_difference_in_changes_between_members_as_percent_of_their_mean_size": 49.5}}}]}